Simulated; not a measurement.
{"what": "The passage of one H atom through monolayer h-BN with a four-atom hole (one N and its three neighbours).", "series": ["Non-metal atoms through monolayer h-BN with a four-atom hole (one N and its three neighbours) (the atom changes)", "H atoms through openings in monolayer h-BN (the opening changes)"], "method": "Plane-wave PAW DFT in VASP 6.6.1, with Gaussian smearing of 0.01 eV, and a correction of the energy for the cell's dipole. Structures, and every value that names no other method, are from r²SCAN+rVV10 on Γ alone, at its own lattice constant. Structures, paths and vibrations are on quicker settings (450 eV, coarser grids and softer datasets), and the values under energies are single points at 500 eV. At each minimum and top the next lower total moment was tried too. So was the next higher, if the free guest and the empty sheet have that much, if moments were opposed, or if the gap for turning a spin was under 1.2 eV. Where a low-lying state had two or more unpaired electrons on separate atoms, one start with those opposed was tried as well. The values of HSE06+D3(BJ), rev-vdW-DF2, RPBE+D3(0) are single points at those structures, from r²SCAN+rVV10's lowest spin state and any of another total within 0.4 eV, and not their own minima or saddles. D3 is added by the library dftd3, with no three-body term. The periodic cell is neutral, with one guest, and the sheet free-standing, with no substrate or field. Spin is collinear, with no spin–orbit coupling. Energies are static, with no zero-point or thermal terms, except where they say so.", "search": "The learned potential PET-MAD-S 1.6 proposed the structures: it dropped the atom on up to ten spots of each face (or of one, where they're alike) and put it at 16 random places in the sheet, all within 3.1 Å of the defect's middle. The minima and tops given here were then relaxed in r²SCAN+rVV10, with every atom free and the cell fixed, by our own optimiser. A hop's images were roughly relaxed across it, each with a spring to its proposed place, and its saddle was then converged with no spring. A saddle's order was tested only in the guest's own vibrations. The atom was also dropped into the widest channel in r²SCAN+rVV10 itself, and straight over the potential's best landing if that lay within the sheet and no other drop had reached it. The path is the lowest over all those hops, which may be joined through copies by symmetry. Hops that looked far lower than the highest weren't climbed. No path was tried on which the atom stays behind in place of one of the sheet's, or carries one away, so a lower route may exist.", "lab_check": "This kind missed its only measured barrier: r²SCAN+rVV10 gives 4.2 eV for H through flat graphene, four times the 1.0 eV that one lab infers for it (Sun et al., arXiv:1912.09220), perhaps of another process. H's binding to graphene is within 3% of a value inferred from its lifetime on graphite, and Si's bond in graphene's vacancy within 4% of its imaged length. Six of seven observed sites or moments are right. The exception is H on h-BN, which is seen on B in a thin film, and here rests unbonded. Nothing is checked for the chalcogenides, or for a barrier at a defect.", "known_errors": "The search can miss a lower path or minimum. Two random cases that were searched again, harder and from another seed, gave the same within 1 meV, which is too few to say how often. The cell's size is still untested for atoms. The other functionals are at the main one's lattice constant, so part of their spread is strain. In graphene and h-BN, RPBE gains about 0.8 eV for each Å by which the sheet's bonds lengthen in all, which can be most of a low barrier, and rev-vdW-DF2 a third of that. ", "definitions": "A minimum counts if the guest has pulled none of the sheet's atoms from its place and lies within 3.9 Å of the defect's axis, or else only where no other was found. A landing is the lowest such one that an atom dropped from that side relaxed into, which can lie within the sheet, or any lower one on the paths at over 0.5 Å from the middle on that side, if the way from there has the same top. A barrier is the path's top over that landing, so it leaves out the energy to get away again afterwards. The binding energy is the free atom's and the empty sheet's, less that of the deepest minimum that counts, which needn't lie on the path. A height is over the sheet's middle plane, as that lies about the atom. ", "empty_sheet": {"cell": "B33N35", "lattice_constant_A": 2.498, "faces_are_alike": true, "widest_straight_channel_radius_to_the_nuclei_A": 2.3, "buckling_A": 0.0, "cell_moment_muB": 0, "gap_between_the_cells_levels_at_Γ_eV": {"r²SCAN+rVV10": 2.36, "HSE06+D3(BJ)": 3.55}, "about": "It was relaxed from the lowest form that an earlier search, in our DFT code, had found from starts near the plain cut. One whose atoms have hopped to other sites could be lower.", "largest_move_as_the_opening_relaxed_A": 0.48}, "free_atom_moment_muB": {"r²SCAN+rVV10": 1.0, "HSE06+D3(BJ)": 1.0, "rev-vdW-DF2": 1.0, "RPBE+D3(0)": 1.0}, "outcome": "From above the atom relaxes as far as it does from below, so no barrier was found on the way in. What holds it back is the depth of its minimum. Another drop stopped further out, at a height of 2.1 Å and 4.6 eV higher in r²SCAN+rVV10, and the hop in from there wasn't climbed. In r²SCAN+rVV10 the opening holds the atom 4.6 eV more tightly than the perfect sheet's face does, so getting away costs more than passing.", "energies": {"barrier_from_above_eV": {"r²SCAN+rVV10": 0.0}, "binding_energy_eV": {"r²SCAN+rVV10": 4.72, "HSE06+D3(BJ)": 4.64, "rev-vdW-DF2": 4.19, "RPBE+D3(0)": 3.98}, "deepest_minimum_over_half_a_molecule_of_H₂_eV": {"r²SCAN+rVV10": -2.39, "HSE06+D3(BJ)": -2.38, "rev-vdW-DF2": -1.77, "RPBE+D3(0)": -1.7}, "deepest_minimum_over_an_adatom_on_the_perfect_sheet_eV": {"r²SCAN+rVV10": -4.65, "HSE06+D3(BJ)": -4.61, "rev-vdW-DF2": -4.12, "RPBE+D3(0)": -3.94}}, "agreement": {"binding_energy": "The 4 functionals span 0.74 eV (16% of r²SCAN+rVV10's value), and agree on the sign."}, "with_tighter_settings": {"about": "r²SCAN+rVV10's energies over the free guest and the empty sheet, in eV, repeated at 600 eV with a finer grid and most metals' harder datasets.", "landing_from_above": {"usual": -4.72, "tighter": -4.727}, "landing_from_below": {"usual": -4.72, "tighter": -4.727}}, "landing_from_above": {"height_A": -0.11, "nearest_neighbours_A": {"N": [1.02]}, "moment_in_the_guest's_paw_sphere_muB": 0.01, "guest_bader_charge_e": 0.47, "largest_move_of_a_sheet_atom_A": 0.54, "sheet_bonds_opened": ["N–N from 1.76 to 2.64 Å"], "cell_moment_muB": {"r²SCAN+rVV10": 1.0, "HSE06+D3(BJ)": 1.0, "rev-vdW-DF2": 1.0, "RPBE+D3(0)": 1.0}, "gap_between_the_cells_levels_at_Γ_eV": {"r²SCAN+rVV10": 1.11, "HSE06+D3(BJ)": 2.08}}, "held_in_the_widest_channel": {"about": "In r²SCAN+rVV10 on the quicker settings, with the atom held at the height at which that is narrowest, and all else roughly relaxed on a spring. It needn't be a minimum or a saddle.", "over_the_free_atom_eV": 0.35}, "structures": {"about": "Cartesian positions in Å, from r²SCAN+rVV10, of the guest and then of 24 of the sheet's atoms about its way.", "cell": [[14.99, 0.0, 0.0], [-7.495, 12.982, 0.0], [0.0, 0.0, 14.0]], "empty": ["B -2.51 2.80 0.00", "N -1.39 1.83 0.00", "B 1.17 -3.57 0.00", "N 2.44 -4.28 0.00", "N 0.88 -2.12 0.00", "N 2.28 0.29 0.00", "B 0.00 2.40 0.00", "N 1.39 1.83 0.00", "B 3.66 -3.51 0.00", "B 2.08 -1.20 0.00", "N 3.52 -2.03 0.00", "B 3.68 0.77 0.00", "B 2.51 2.80 0.00", "B -3.66 -3.51 0.00", "N -2.44 -4.28 0.00", "B -4.87 -1.41 0.00", "N -3.52 -2.03 0.00", "B -3.67 0.77 0.00", "N -2.28 0.29 0.00", "N -3.78 2.18 0.00", "B -1.17 -3.57 0.00", "N 0.00 -4.37 0.00", "B -2.08 -1.20 0.00", "N -0.88 -2.12 0.00"], "landing_from_above": ["H -0.35 -1.65 -0.07", "B -2.52 2.79 0.01", "N -1.39 1.88 -0.01", "B 1.25 -3.58 0.10", "N 2.51 -4.31 0.07", "N 1.36 -2.17 0.25", "N 2.42 0.25 -0.01", "B 0.00 2.43 0.00", "N 1.40 1.87 0.01", "B 3.73 -3.55 0.04", "B 2.39 -1.24 0.07", "N 3.69 -2.07 0.02", "B 3.75 0.80 -0.04", "B 2.53 2.80 -0.02", "B -3.74 -3.55 -0.02", "N -2.50 -4.29 -0.02", "B -4.99 -1.41 -0.02", "N -3.70 -2.07 -0.02", "B -3.75 0.79 0.00", "N -2.45 0.21 -0.01", "N -3.81 2.20 0.01", "B -1.25 -3.55 -0.02", "N 0.00 -4.28 0.02", "B -2.40 -1.29 -0.03", "N -1.26 -2.11 -0.06"]}, "run_times": ["r²SCAN+rVV10 relaxations of the perfect sheet's unit in VASP, at eight lattice constants (2 atoms): 412 s on 8 vCPUs (AMD EPYC).", "r²SCAN+rVV10 relaxation in VASP, with any trials of other spin states, 6 runs (68 to 69 atoms): 236 to 12,402 s each on 16 vCPUs (AMD EPYC, Intel Xeon).", "a search for resting places and paths, by the learned potential PET-MAD-S 1.6 (69 atoms): 106 s on 8 vCPUs (Intel Xeon).", "r²SCAN+rVV10 relaxation of one image across its path, in VASP (69 atoms): 2,023 s on 16 vCPUs (AMD EPYC).", "single points in VASP, with any trials of other spin states, by r²SCAN+rVV10, rev-vdW-DF2, RPBE+D3(0), 2 runs (68 to 69 atoms): 485 to 1,000 s each on 16 vCPUs (AMD EPYC, Intel Xeon).", "single points in VASP, with any trials of other spin states, by r²SCAN+rVV10, HSE06+D3(BJ), 2 runs (68 to 69 atoms): 262 to 873 s each on 32 vCPUs (AMD EPYC, Intel Xeon).", "single points in VASP, with any trials of other spin states, by r²SCAN+rVV10, 4 runs (1 to 69 atoms): 137 to 380 s each on 32 vCPUs (AMD EPYC, Intel Xeon).", "single points in VASP, with any trials of other spin states, by r²SCAN+rVV10, rev-vdW-DF2, RPBE+D3(0), 2 runs (1 to 2 atoms): 171 to 366 s each on 8 vCPUs (AMD EPYC).", "single points in VASP, with any trials of other spin states, by r²SCAN+rVV10, HSE06+D3(BJ), 2 runs (1 to 2 atoms): 130 to 234 s each on 8 vCPUs (AMD EPYC).", "single points in VASP, with any trials of other spin states, by r²SCAN+rVV10 (1 atoms): 94 s on 8 vCPUs (AMD EPYC).", "r²SCAN+rVV10 relaxation in VASP, with any trials of other spin states (2 atoms): 126 s on 8 vCPUs (AMD EPYC)."]}